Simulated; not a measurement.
{"series": "Selective deposition: AlCl₃ [aluminium trichloride], after BuSH [butanethiol], on two surfaces. The first is each member in turn, and the second is amorphous SiO₂ with 4.1 OH per nm²", "what_changes": "the first surface", "about": "These values are gathered from the members' own records, and the series may have further members that aren't given here. A pair of members is compared in the methods that have both. The methods disagree on it if two put it in opposite orders, each by more than any stated margin, and it's otherwise too close to tell if one is within that margin. Signs are counted likewise. A percentage is null where the mean size is within the margin. Agreement between methods doesn't show that they're right.", "quantities": [{"quantity": "the inhibitor's binding energy on the first clean surface less that on the second, in eV, which is negative where the first binds it more strongly", "methods_and_checks": ["Plane-wave PAW DFT, on periodic slabs. Learned potentials quenched any glass and proposed the poses and paths, and r²SCAN+rVV10 refined the lowest, so it gives the structures, bond lengths and charges. The other functionals' energies are single points on those structures, with hybrids only where the slab has a gap. A lower pose or path may exist, and only a few sorts of first reaction were searched. This method's transition states missed our check against measurements: r²SCAN+rVV10 put 18 of 19, mostly of small molecules on silicon and metals, lower against the gas than experiments do, and was off by 0.38 eV on average (76% of their mean size, or 3.7 decades in a rate at 250 °C), and rev-vdW-DF2 by 0.30 eV (59%). A second check judged r²SCAN+rVV10's mean errors by pass marks that we fixed beforehand. Its measurements are mostly of small molecules, and its desorptions mostly of weakly bound ones, near 200 K. The 55 free-energy barriers to desorption from metals were 22% off, mostly too high, which passes, but is no better than guessing one value for all (rev-vdW-DF2 was 30% off, mostly too low, and misses). Without Au and Ag r²SCAN+rVV10's error is 32%, which would miss. The 31 on bare oxides and graphite were 18% off, which passes (rev-vdW-DF2 was 29% off, and misses). The 20 prefactors of desorption were 1.5 decades off, mostly too high, which only just passes, but is no better than guessing one value for all. The 16 free-energy barriers to a first reaction on metals were 26% off, mostly too low, which misses (rev-vdW-DF2 was 26% off, mostly too low, and misses). The 14 free-energy barriers to a layer's decomposition on metals were 51% off, mostly too high, which misses, and is no better than guessing one value for all (rev-vdW-DF2 was 50% off, and misses). The worst was four times too high, in a perfect layer that left its fragments no free site, and 3 more layers gave no value. The 10 chances that a precursor reacts at a collision were 4.2 decades off, too high in 8, which misses, and is no better than guessing one value for all (rev-vdW-DF2 was 4.0 decades off, too high in 8, and misses). About half of those references are our estimates from the dose that saturates a face, whereas the calculation is for its best site. The 12 chances that H₂ or CH₄ reacts at a collision with a metal were 1.6 decades off, too high in 12, which passes (rev-vdW-DF2 was 1.0 decades off, too high in 10, and passes). The 43 full layers' densities were 27% off, which misses. On metals the outcome was right for 42 of 43 molecules that react on heating, and 18 of 27 that leave whole, which misses. Another 5 of its slowest cases hadn't ended. No rate was checked for a precursor of Mo, Ru or Hf, on a native oxide, or for any precursor on a layer. These are calculated steps on ideal slabs, and no forecast of whether or where a film grows, even where the methods agree. A rule that we built on such steps called 22 of 50 published cases of selective deposition rightly (44%), where always saying “no selectivity” gets 25."], "members": [{"member": "bare Cu(111)", "r²SCAN+rVV10": -0.2, "rev-vdW-DF2": -0.01, "optB88-vdW": 0.15}, {"member": "bare Mo(110)", "r²SCAN+rVV10": -1.11, "rev-vdW-DF2": -0.96, "optB88-vdW": -0.7}, {"member": "bare Ru(0001)", "r²SCAN+rVV10": -1.14, "rev-vdW-DF2": -0.87, "optB88-vdW": -0.57}, {"member": "bare W(110)", "r²SCAN+rVV10": -1.22, "rev-vdW-DF2": -0.97, "optB88-vdW": -0.68}], "agreement": {"margin": 0.05, "all methods": {"on_each_member's_sign": {"agree": 3, "disagree": 1}, "on_each_pair's_order": {"agree": 4, "disagree": 0, "too_close_to_tell": 2}}, "rev-vdW-DF2 against r²SCAN+rVV10": {"on_each_member's_sign": {"agree": 3, "disagree": 0, "too_close_to_tell": 1}, "on_each_pair's_order": {"agree": 4, "disagree": 0, "too_close_to_tell": 2}, "mean_difference": 0.215, "mean_absolute_difference_as_percent_of_the_mean_size": 23.4, "mean_absolute_difference_in_changes_between_members_as_percent_of_their_mean_size": 13.6}, "optB88-vdW against r²SCAN+rVV10": {"on_each_member's_sign": {"agree": 3, "disagree": 1}, "on_each_pair's_order": {"agree": 4, "disagree": 0, "too_close_to_tell": 2}, "mean_difference": 0.468, "mean_absolute_difference_as_percent_of_the_mean_size": 51.0, "mean_absolute_difference_in_changes_between_members_as_percent_of_their_mean_size": 25.6}}}]}